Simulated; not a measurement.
{"formula": "ScCuAuGa", "space_group": "F-43m", "property": "plasma frequency and Fermi velocity", "method": {"name": "r²SCAN", "program": "The DFT code and BoltzTraP2 26.3.1", "known_error": "In our tests on 28 metals, its plasma frequencies missed the measured ones by 13% in the median and were mostly too high, most of all in the magnets Fe and FeSn, at 1.7 and 2.6 times the measured."}, "notes": ["BoltzTraP2 interpolated the bands from 120 irreducible k-points. The sums over the Fermi surface are at 300 K, without spin–orbit coupling. The plasma frequency is Drude's, unscreened. All electrons are taken to have one mean free path λ, which isn't calculated. Correlations that make electrons heavier are left out."], "values": {"plasma_frequency_eV": 5.24, "rms_fermi_velocity_1e5_m_per_s": 7.2, "resistivity_times_mean_free_path_1e-16_ohm_m2": 13.3}, "structure": {"cell": {"a": 6.367}, "sites": [["Sc", "4a", 0, 0, 0], ["Cu", "4c", 0.25, 0.25, 0.25], ["Au", "4d", 0.75, 0.75, 0.75], ["Ga", "4b", 0.5, 0.5, 0.5]], "relaxed_in": "r²SCAN", "starting_structure": "a calculated one from the Open Quantum Materials Database"}, "ground_state": {"method": "r²SCAN", "program": "dft", "energy_above_hull_meV_per_atom": 103, "magnetic_order": "none"}, "notes_on_the_results": {"notes": ["On their own k-mesh, these sums have 0.33 states per eV and atom at the Fermi level."]}, "run_times": {"this_property": ["r²SCAN single point with band energies, 3 runs (4 atoms, 9×9×9 k-mesh): from 10 s (bands at 47 k-points) to 20 s (bands at 320 k-points) on 4 vCPUs (AMD EPYC), summing to 44 s.", "BoltzTraP2, band interpolation and Boltzmann transport, 2 runs (4 atoms, 4 bands): 7 s (47 irreducible k-points) and 8 s (120 irreducible k-points) on 4 vCPUs (AMD EPYC).", "Together these used 3.9 vCPU-minutes."]}}